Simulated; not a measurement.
{"formula": "Ca2(Se2O5)(SeO3)", "space_group": "P-1", "property": "point defect", "of": {"defect": "interstitial O"}, "method": {"name": "DD-RSH-CAM supercell at one k-point, with the atoms held where r²SCAN left them after a search in PBEsol, and corrected for its size", "program": "VASP 6.6.1, with our DFT code for the band gap and the permittivities, and pydefect 0.10.1 for the correction"}, "notes": ["Charges from +2 to −2 were calculated, in a supercell of 78 atoms whose images lie 10.5 Å apart. There, at one mean-value k-point, away from Γ, VASP relaxed 18 defect structures with PBEsol, and then, with r²SCAN, the best at each charge that the defect held. A relaxation stops, often at its first step in the second functional, once it is predicted to gain under 4 meV more in the first or 8 meV in the second, and that gain is counted. One that runs out of steps may have up to 50 meV left. The size correction (after Kumagai and Oba) uses a static permittivity of 6.0 to 11.7 by axis.", "Only its likeliest places were calculated, so a lower one may have been missed. Only the nearest neighbours are listed, so longer bonds may be left out.", "In our tests on nine oxides of Zn, Cd or main-group metals, DD-RSH-CAM's gap was always wider than the measured one, by 0.7 eV on average. So this gap may be too wide, and levels may lie nearer one edge or both than is given.", "The remaining notes are on the crystal's structure and ground state.", "The gap in r²SCAN is typically 20 to 30% too narrow, by our tests."], "caution": "Some of these results are doubtful; see the notes after them.", "structure": {"cell": {"a": 5.521, "b": 8.255, "c": 8.725, "alpha": 92.8, "beta": 95.91, "gamma": 97.33}, "sites": [["Ca", "2i", 0.2079, 0.3392, 0.0381], ["Ca", "2i", 0.258, 0.5442, 0.6525], ["Se", "2i", 0.225, 0.1774, 0.4207], ["Se", "2i", 0.2734, 0.9435, 0.8177], ["Se", "2i", 0.3242, 0.6899, 0.2396], ["O", "2i", 0.0054, 0.0222, 0.3112], ["O", "2i", 0.0484, 0.3147, 0.4782], ["O", "2i", 0.0484, 0.5733, 0.1788], ["O", "2i", 0.1819, 0.7547, 0.8702], ["O", "2i", 0.2486, 0.0731, 0.9628], ["O", "2i", 0.3674, 0.2668, 0.2798], ["O", "2i", 0.4114, 0.6267, 0.4159], ["O", "2i", 0.4903, 0.4178, 0.86]], "relaxed_in": "r²SCAN", "starting_structure": "a calculated one from the Materials Project"}, "values": {"host_band_gap_eV": 6.7, "stable_charges": null, "transition_levels": [{"charges": "+2/0", "above_valence_band_eV": null, "below_conduction_band_eV": null}, {"charges": "0/-2", "above_valence_band_eV": 4.21, "below_conduction_band_eV": 2.49}]}, "ground_state": {"method": "r²SCAN", "program": "our DFT code", "energy_above_hull_meV_per_atom": 0, "magnetic_order": "none"}, "notes_on_the_results": {"notes": ["VASP then ran DD-RSH-CAM on five of the defect's structures and on the perfect cell, with the atoms held. Those are the states that were stable in r²SCAN or might become so, and the hybrid hasn't tested any other charge. The valence-band top is the perfect cell's highest level, moved by r²SCAN's step from its k-point to the true top, and the gap of 6.7 eV is DD-RSH-CAM's by our DFT code. DD-RSH-CAM's share of exact exchange falls from 100% at short range to 31% at long range, which is the inverse of the crystal's electronic permittivity, and is half way between at 0.4 Å.", "As the Fermi level rises through the gap, the defect's charge seems to go from +2 to 0, then −2. (+2/0) isn't settled: at a charge of +1, its electron might trap itself in so polar a crystal, and no distortion that would trap it was calculated. Whatever that state's energy, the charges +2 and 0 cross 0.66 eV above the valence-band top and 6.04 eV below the conduction-band bottom. The charge of 0 may not be stable at all, since the state at a charge of +1 may lie lower. (0/−2) lies 4.21 eV above the valence-band top and 2.49 eV below the conduction-band bottom. It takes more than one electron at once (negative U), and there the charge −1 lies 0.82 eV higher.", "Counting from the valence-band top, the study from r²SCAN's energies, in HSE06's gap of 4.9 eV, has (0/−1) at 2.65 eV; (−1/−2) at 2.76 eV. That puts (0/−1) 2.28 eV and (−1/−2) 2.16 eV below HSE06's conduction-band bottom. That study's energy at a charge of −1 isn't plain r²SCAN's, whose self-interaction tends to spread a carrier. The trapped hole's energy is taken from its orbital, as calculated in the same structure without that carrier.", "At a charge of −2, it has 1 Se at 1.67 Å, and one O atom has moved 1.5 Å away from it. At a charge of 0, it has 1 Se at 1.60 Å. At a charge of +2, it has 2 O at 1.44 Å, and one O atom has moved 0.8 Å away from it.", "At a charge of −2, DD-RSH-CAM leaves a force of 3.2 eV/Å, net of any in the perfect cell, on an atom, so that state might gain up to some tenths of an eV by relaxing. With self-interaction taken out, the study in r²SCAN traps a hole 2.76 eV from the valence-band top, at a charge of −1. Methods can differ by half an eV or more on such a carrier, even on one structure."], "on_the_method": {"known_error": "This sort of defect wasn't checked systematically, but donors' levels deeper than 0.1 eV were 0.4 eV from measured ones on average, and anion vacancies' 0.2 eV."}}, "run_times": {"this_property": ["Our DFT code, r²SCAN DFPT permittivity and Born charges with their ground state (26 atoms, 24 k-points, further k-points of its own for the field's response): 26 s on 16 vCPUs (AMD EPYC).", "Our DFT code, RPA@r²SCAN dielectric matrix at one q-point with its ground state (26 atoms, 2 k-points, 1,633 empty bands, 150 eV screening cutoff): 67 s on 16 vCPUs (AMD EPYC).", "Our DFT code, DD-RSH-CAM single point (26 atoms, 18 k-points): 3.1 min on 16 vCPUs (AMD EPYC).", "Our DFT code, DD-RSH-CAM's screened stand-in single point with band energies (26 atoms, 18 k-points, bands at 2 k-points): 3.6 min on 16 vCPUs (AMD EPYC).", "Our DFT code, r²SCAN single point (26 atoms, 24 k-points): 18 s on 4 vCPUs (AMD EPYC).", "Our DFT code, HSE06 single point with band energies (26 atoms, 18 k-points, bands at 2 k-points): 3.3 min on 16 vCPUs (AMD EPYC).", "Our DFT code, r²SCAN single point with band energies (26 atoms, 64 k-points, bands at 4 k-points): 13 s on 16 vCPUs (AMD EPYC).", "Our DFT code, r²SCAN DFPT Γ-point phonons, permittivity and Born charges with their ground state (26 atoms, 24 k-points, further k-points of its own for the field's response): 90 s on 16 vCPUs (AMD EPYC).", "pydefect, finite-size charge corrections, 30 runs: 2 to 4 s each on 4 vCPUs (AMD EPYC), summing to 75 s.", "Its runs, timed or not, include those on the perfect crystal, and the semilocal search for the defect's structures."]}}